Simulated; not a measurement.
{"material": "amorphous Zn₅₃Ga₃₉Sn₈ oxide", "nominal_atomic_percent": {"Ga": 17.14, "O": 56.04, "Sn": 3.52, "Zn": 23.3}, "how_its_cells_were_made": "The learned potential PET-MAD-S 1.6 cooled 6 melts of about 99 atoms (starting temperature 2700 to 3500 K) at 58 to 77 K/ps, with its pressure corrected to DFT's, to 45% of their starting temperature, and then to 300 K in a few ps. VASP, in r²SCAN+rVV10 without spin, then relaxed each glass's atoms and volume at 0 K. Springs kept the hot anions from pairing. So fast a quench leaves more disorder than a real glass has, and the composition may really crystallise or unmix.", "cell": "Number 6 of 6. One cell's values scatter about the glass's.", "atoms_in_the_cell": {"Ga": 16, "O": 55, "Sn": 4, "Zn": 23}, "structure": {"method": "A learned potential's quench, last relaxed in r²SCAN+rVV10 by our DFT code.", "cubic_cell_side_angstrom": 10.466, "positions_angstrom": {"Ga": [[5.26, 5.82, 8.92], [1.96, 6.07, 4.52], [2.96, 0.44, 0.19], [1.51, 3.12, 0.4], [6.35, 2.13, 5.48], [8.53, 1.83, 2.12], [9.9, 5.47, 0.22], [0.34, 4.35, 2.76], [9.28, 1.11, 5.2], [3.92, 8.12, 9.76], [1.46, 3.37, 5.55], [10.28, 0.59, 10.08], [4.67, 3.18, 0.01], [5.95, 9.62, 5.33], [6.5, 5.34, 5.95], [6.9, 6.63, 0.92]], "O": [[8.19, 5.81, 5.32], [5.85, 7.38, 9.86], [3.12, 9.12, 0.61], [1.78, 7.46, 5.64], [4.64, 8.97, 8.13], [8.15, 8.18, 1.58], [0.94, 9.64, 3.03], [3.01, 0.6, 8.88], [2.75, 2.31, 6.5], [3.93, 5.48, 7.62], [3.59, 6.26, 10.14], [9.13, 0.6, 3.4], [0.74, 6.28, 9.7], [6.76, 2.33, 1.89], [5.79, 10.24, 0.97], [2.29, 10.06, 6.15], [4.68, 8.21, 5.3], [8.36, 6.33, 10.11], [5.89, 3.61, 6.59], [0.0, 9.25, 10.08], [3.94, 1.79, 1.07], [2.91, 3.64, 9.73], [6.52, 6.26, 7.55], [7.57, 3.19, 4.39], [10.15, 5.85, 1.98], [2.84, 6.88, 3.05], [5.48, 7.26, 2.03], [1.97, 4.2, 1.86], [5.76, 1.86, 9.2], [5.04, 2.44, 3.94], [7.68, 9.65, 8.98], [1.94, 2.21, 3.97], [9.4, 7.57, 7.7], [2.41, 7.7, 8.36], [8.49, 4.06, 7.72], [9.59, 7.87, 4.16], [7.78, 1.25, 6.28], [1.3, 1.26, 0.69], [10.39, 3.74, 10.16], [7.5, 5.33, 2.15], [7.25, 8.84, 6.32], [8.72, 0.98, 0.49], [6.46, 10.2, 3.68], [4.64, 4.22, 1.82], [0.01, 1.33, 8.43], [2.96, 4.55, 4.92], [3.67, 10.4, 3.3], [9.99, 10.1, 6.05], [10.21, 2.61, 5.75], [10.07, 2.77, 2.36], [5.13, 0.69, 6.07], [5.92, 4.37, 9.79], [1.14, 4.42, 7.33], [5.53, 5.36, 4.41], [0.47, 4.91, 4.49]], "Sn": [[6.29, 4.02, 3.03], [2.23, 5.42, 8.71], [5.21, 0.93, 2.5], [3.24, 8.41, 6.68]], "Zn": [[6.95, 0.58, 10.14], [10.22, 3.25, 8.18], [9.48, 9.16, 2.73], [8.75, 6.37, 3.31], [8.71, 8.46, 10.17], [3.41, 5.77, 1.52], [2.66, 8.87, 2.54], [6.54, 8.29, 8.08], [3.22, 0.93, 4.98], [8.56, 10.13, 7.36], [3.94, 3.84, 6.53], [4.71, 0.68, 8.0], [6.88, 3.24, 8.38], [9.0, 4.09, 5.61], [8.83, 7.72, 5.88], [8.5, 5.95, 8.14], [4.75, 7.01, 3.78], [3.31, 3.42, 3.23], [1.66, 0.93, 7.51], [0.52, 8.0, 8.7], [0.73, 9.05, 4.96], [6.46, 8.92, 2.19], [0.84, 1.12, 2.85]]}}, "density": {"method": "The volume that VASP's r²SCAN+rVV10 gave after the learned potential's quench.", "known_error": "It was 4% from the measured density (root mean square) in 45 oxide glasses and dense films.", "g_per_cm3": 5.76}, "thermal_conductivity": {"method": "Calculated by the harmonic theory of Allen and Feldman, in r²SCAN+rVV10 without spin, by our plane-wave PAW DFT code. That relaxed the cell's atoms again at its volume, to 0.003 eV/Å, and found its force constants by perturbation theory, at 500 eV and Γ. They were interpolated to 4×4×4 wavevectors, with the long-ranged forces of the Born charges. A mode's diffusivity sums its couplings to the others by the heat flux, and we gave that sum's delta function a Gaussian's standard deviation of 1 meV, which is four spacings of the lower half of the modes. The modes have Bose–Einstein statistics, and the structure is frozen at every temperature. Anharmonicity, the long free paths of sound waves, any electrons' heat and a film's interfaces are left out.", "known_error": "It usually reads low, and it failed its check on films. For about 55 bulk oxide glasses at room temperature, it gave a median 0.8 of the measured value, and 0.65 to 1.1 for eight in ten. About a quarter of those were measured as diffusivities, which we multiplied by our own heat capacities. For 19 oxide and nitride films the median was 0.8 too, but that range was 0.5 to 1.6, and it predicted the changes between one laboratory's films no better than assuming none. In–Zn and In–Ga–Zn oxides read 0.45 to 0.75, and no oxide of Hf or Zr could be checked. Other temperatures are nearly unchecked, and the cold values can be much lower still, as Si₃N₄'s was at 100 K.", "at_300_k_w_per_m_k": 0.825, "along_x_y_and_z_at_300_k_w_per_m_k": [0.814, 0.808, 0.851], "by_temperature_w_per_m_k": {"100 K": 0.474, "150 K": 0.617, "200 K": 0.713, "250 K": 0.779, "300 K": 0.825, "400 K": 0.88, "500 K": 0.91, "600 K": 0.928}}, "dielectric_response": {"method": "Perturbation theory in r²SCAN+rVV10 by our DFT code, on a shifted 2×2×2 mesh, with the ions' part from the harmonic modes at Γ. One soft mode can dominate that part in a cell.", "known_error": "These weren't themselves checked against measurements. In 356 oxide cells both constants were a median 2% above those of a method in VASP, whose static constant erred by about 25% against measured oxides. That one was 1.6 to 1.8 times too high for five of nine films with much La or Zr, and only 0.4 to 0.6 of the four highest measured constants, those of Nb₂O₅, SrTa₂O₆, LaLuO₃ and a bismuth borate.", "electronic_dielectric_constant": 4.01, "static_dielectric_constant": 13.4, "mean_born_charges_e": {"Ga": 2.94, "O": -2.04, "Sn": 3.88, "Zn": 2.15}}, "run_times": ["r²SCAN+rVV10 relaxation, perturbation theory with a field and Allen–Feldman sums in our DFT code (98 atoms): 608 s on 16 vCPUs (AMD EPYC)."]}